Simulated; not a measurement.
{"formula": "GdYO3", "space_group": "Pnma", "property": "electronic permittivity and Born charges", "method": {"name": "HSE06 perturbation theory, with the ions held, on the structure from r²SCAN, in its magnetic order", "program": "dft", "known_error": "In our tests of HSE06 on 15 magnetic insulators, beside four in which it gave no value or didn't finish, the electronic permittivity was typically 6% from the measured one, and no crystal's mean error was much over 10%, except in two compounds of Eu, whose values were 20 and 51% too high."}, "notes": ["The indices and the reflectance, at normal incidence, hold well below the gap and above the vibrations, and the polarisability is by Clausius and Mossotti's relation. A single permittivity is a mean over directions, and the single index and the reflectance follow from the mean electronic permittivity. The principal indices are listed lowest first, and the birefringence is their spread.", "Tensors have x along a and y in the plane of a and b, and a Born tensor is that of the atom at its site's listed position, with a row for each direction of the field. An element's sites are numbered in the structure's order.", "The remaining notes are on the crystal's structure and ground state.", "The gap in r²SCAN is typically 20 to 30% too narrow, by our tests.", "r²SCAN can choose the wrong magnetic order, or give one to a crystal that really has none."], "caution": "Some of these results are doubtful; see the notes after them.", "structure": {"cell": {"a": 5.936, "b": 8.649, "c": 5.686}, "sites": [["Y", "4c", 0.0511, 0.25, 0.4764], ["Gd", "4a", 0, 0, 0], ["O", "4c", 0.4067, 0.25, 0.6604], ["O", "8d", 0.1904, 0.588, 0.6875]], "relaxed_in": "r²SCAN", "starting_structure": "a guess, made by putting other elements into a known structure and scaling its cell"}, "values": {"electronic_permittivity": 3.94, "refractive_index": 1.98, "principal_refractive_indices": [1.95, 2.0, 2.002], "birefringence": 0.051, "reflectance_below_the_gap": 0.109, "electronic_polarisability_Å3_per_formula_unit": 8.62, "electronic_permittivity_tensor": [[4.0, 0, 0], [0, 3.8, 0], [0, 0, 4.01]], "born_charges_e": [{"site": "Y", "mean": 3.73, "tensor": [[4.0, 0, 0.17], [0, 3.27, 0], [0.26, 0, 3.92]]}, {"site": "Gd", "mean": 3.96, "tensor": [[4.04, -0.06, 0.13], [-0.1, 3.8, 0.29], [0.11, 0.4, 4.04]]}, {"site": "O1", "mean": -2.53, "tensor": [[-2.25, 0, -0.48], [0, -2.64, 0], [-0.48, 0, -2.69]]}, {"site": "O2", "mean": -2.58, "tensor": [[-2.89, 0.32, 0.36], [0.33, -2.21, 0.2], [0.35, 0.16, -2.63]]}]}, "ground_state": {"method": "r²SCAN", "program": "dft", "energy_above_hull_meV_per_atom": 132, "magnetic_order": "antiferromagnetic"}, "notes_on_the_results": {"notes": ["The field's k-mesh was a little too coarse. So HSE06's response is corrected by half of the change that PBEsol shows from that mesh to a converged one, since HSE06's electronic permittivity changed by about that share in our tests. Uncorrected, the mean electronic permittivity is 3.89.", "The structure's stability wasn't tested in HSE06. In r²SCAN a vibration at Γ is imaginary, at 111i cm⁻¹.", "The remaining notes are on the crystal's structure and ground state.", "Another structure of this formula, one built by analogy with a form of GdErO₃, in space group C2, lies 128 meV per atom below the crystal."]}, "run_times": {"this_property": ["HSE06 single point (20 atoms, 8 k-points, spin-polarised): 31 s on 16 vCPUs (AMD EPYC).", "HSE06 DFPT permittivity and Born charges with their ground state (20 atoms, 8 k-points, spin-polarised): 19 min on 16 vCPUs (AMD EPYC).", "PBEsol single point (20 atoms, 36 k-points, spin-polarised): 20 s on 4 vCPUs (AMD EPYC).", "PBEsol single point (20 atoms, 150 k-points, spin-polarised): 18 s on 16 vCPUs (AMD EPYC).", "PBEsol single point with band energies, 2 runs (20 atoms, 150 k-points, spin-polarised): 20 s (bands at 40 k-points) and 29 s (bands at 97 k-points) on 16 vCPUs (AMD EPYC).", "PBEsol DFPT permittivity and Born charges with their ground state, 2 runs (20 atoms, spin-polarised): 48 s (8 k-points) and 3.0 min (36 k-points, 144-point k-mesh for the field's response in a reduced basis) on 16 vCPUs (AMD EPYC).", "Together these used 6.5 vCPU-hours."]}}